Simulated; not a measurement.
{"formula": "C6H5HgN5S2", "space_group": "C2/c", "property": "electric field gradients and quadrupole couplings", "method": {"name": "r²SCAN+rVV10", "program": "dft", "known_error": "These runs use's own PAW data, which differ from the ground state's."}, "notes": ["The gradients are for atoms at rest. Vzz is the tensor's principal value of largest size. A coupling is the size of eQVzz/h, for the isotope's tabulated quadrupole moment Q (Stone, IAEA, INDC(NDS)-0833, 2021). A site's number counts its element's sites in the structure's order.", "Spin–orbit coupling is left out, which can move the gradients at and beside Hg. In our tests it moved some heavy elements' by next to nothing, and Bi's in Bi₂Se₃ by over half.", "We haven't compared a gradient at Hg with measurement, so the known error doesn't cover it.", "Our tests had no ²H, and no ¹⁴N in a molecule. Where water or a CH₃, NH₃ or NH₄ group turns, a measured coupling is an average, and can be far smaller.", "The remaining notes are on the crystal's structure and ground state.", "The gap in r²SCAN+rVV10 is typically 20 to 30% too narrow, by our tests."], "caution": "Some of these results are doubtful; see the notes after them.", "structure": {"cell": {"a": 25.074, "b": 5.992, "c": 17.543, "beta": 129.26}, "sites": [["Hg", "8f", 0.0741, 0.1525, 0.1585], ["C", "8f", -0.0026, 0.3075, 0.6172], ["C", "8f", 0.1193, 0.3323, 0.3695], ["C", "8f", 0.1508, 0.3534, 0.4683], ["C", "8f", 0.1521, 0.4286, 0.6632], ["C", "8f", 0.1753, -0.0003, 0.3988], ["C", "8f", 0.1948, 0.1812, 0.5291], ["N", "8f", 0.0152, 0.4923, 0.6405], ["N", "8f", 0.131, 0.1588, 0.3341], ["N", "8f", 0.1421, 0.2372, 0.6607], ["N", "8f", 0.1889, 0.1737, 0.8659], ["N", "8f", 0.207, 0.0059, 0.496], ["H", "8f", 0.0833, 0.4563, 0.3159], ["H", "8f", 0.1416, 0.4961, 0.4962], ["H", "8f", 0.1709, 0.1774, 0.7955], ["H", "8f", 0.2212, 0.183, 0.6076], ["H", "8f", 0.2259, 0.287, 0.9153], ["S", "8f", 0.0337, 0.0519, 0.9179], ["S", "8f", 0.1688, 0.3031, 0.1665]], "relaxed_in": "r²SCAN+rVV10", "starting_structure": "a measured one from the Crystallography Open Database"}, "values": {"sites": {"Hg": {"Vzz_1e21_V_per_m2": -35.2, "asymmetry": 0.81, "Vzz_axis": "towards a neighbouring S", "isotope": "201Hg", "quadrupole_coupling_size_MHz": 329, "highest_NQR_line_MHz": 181}, "C1": {"Vzz_1e21_V_per_m2": -3.43, "asymmetry": 0.03}, "C2": {"Vzz_1e21_V_per_m2": 4.2, "asymmetry": 0.61}, "C3": {"Vzz_1e21_V_per_m2": 2.12, "asymmetry": 0.03}, "C4": {"Vzz_1e21_V_per_m2": -3.38, "asymmetry": 0.07}, "C5": {"Vzz_1e21_V_per_m2": 2.71, "asymmetry": 0.24}, "C6": {"Vzz_1e21_V_per_m2": 4.3, "asymmetry": 0.43}, "N1": {"Vzz_1e21_V_per_m2": -5.02, "asymmetry": 0.42, "isotope": "14N", "quadrupole_coupling_size_MHz": 2.48, "highest_NQR_line_MHz": 2.12}, "N2": {"Vzz_1e21_V_per_m2": -5.03, "asymmetry": 0.48, "isotope": "14N", "quadrupole_coupling_size_MHz": 2.49, "highest_NQR_line_MHz": 2.16}, "N3": {"Vzz_1e21_V_per_m2": -5.83, "asymmetry": 0.38, "isotope": "14N", "quadrupole_coupling_size_MHz": 2.88, "highest_NQR_line_MHz": 2.43}, "N4": {"Vzz_1e21_V_per_m2": -6.74, "asymmetry": 0.43, "isotope": "14N", "quadrupole_coupling_size_MHz": 3.33, "highest_NQR_line_MHz": 2.85}, "N5": {"Vzz_1e21_V_per_m2": -7.69, "asymmetry": 0.11, "isotope": "14N", "quadrupole_coupling_size_MHz": 3.8, "highest_NQR_line_MHz": 2.96}, "H1": {"Vzz_1e21_V_per_m2": 2.63, "asymmetry": 0.07, "isotope": "2H", "quadrupole_coupling_size_MHz": 0.182, "highest_NQR_line_MHz": 0.139}, "H2": {"Vzz_1e21_V_per_m2": 2.8, "asymmetry": 0.09, "isotope": "2H", "quadrupole_coupling_size_MHz": 0.193, "highest_NQR_line_MHz": 0.149}, "H3": {"Vzz_1e21_V_per_m2": 3.3, "asymmetry": 0.19, "isotope": "2H", "quadrupole_coupling_size_MHz": 0.228, "highest_NQR_line_MHz": 0.182}, "H4": {"Vzz_1e21_V_per_m2": 2.61, "asymmetry": 0.07, "isotope": "2H", "quadrupole_coupling_size_MHz": 0.18, "highest_NQR_line_MHz": 0.138}, "H5": {"Vzz_1e21_V_per_m2": 2.67, "asymmetry": 0.23, "isotope": "2H", "quadrupole_coupling_size_MHz": 0.185, "highest_NQR_line_MHz": 0.149}, "S1": {"Vzz_1e21_V_per_m2": 19.9, "asymmetry": 0.93, "isotope": "33S", "quadrupole_coupling_size_MHz": 33.4, "highest_NQR_line_MHz": 18.9}, "S2": {"Vzz_1e21_V_per_m2": 19.8, "asymmetry": 0.93, "isotope": "33S", "quadrupole_coupling_size_MHz": 33.3, "highest_NQR_line_MHz": 18.9}}}, "ground_state": {"method": "r²SCAN+rVV10", "program": "dft", "energy_above_hull_meV_per_atom": 239, "magnetic_order": "none"}, "notes_on_the_results": {"notes": ["Where the asymmetry is near 1, Vzz's sign and axis say little.", "The remaining notes are on the crystal's structure and ground state.", "Its volume ends 5% smaller than in the measured structure from which it began. The calculation leaves out thermal and zero-point expansion."]}, "run_times": {"this_property": ["r²SCAN+rVV10 single point with electric field gradients (76 atoms, 48 k-points): 2.2 min on 4 vCPUs (Intel Xeon)."]}}